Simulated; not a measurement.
{"formula": "Cs2PdI2Cl4", "space_group": "I4/mmm", "property": "lattice thermal conductivity", "of": {"temperature_K": 600}, "method": {"name": "the phonons' Boltzmann equation by relaxation times, with three-phonon and isotope scattering, and wave-like tunnelling between branches, on forces from r²SCAN+rVV10", "program": "The DFT code and phono3py 4.13, with our own scripts for the force constants", "known_error": "In our tests near 300 K, some in PBEsol, crystals that were too anharmonic for this method or had imaginary modes came out at 0.3 to 4 times the measured value."}, "notes": ["Wavevectors q are in the reciprocal axes of the conventional cell.", "The values leave out spin–orbit coupling.", "The remaining notes are on the crystal's structure and ground state.", "With spin–orbit coupling a gap in r²SCAN+rVV10 is usually too narrow, so it needn't be nearer the real one than the gap without."], "caution": "Some of these results are doubtful; see the notes after them.", "values": {"conductivity_W_per_m_K": null}, "structure": {"cell": {"a": 8.082, "c": 8.817}, "sites": [["Cs", "4d", 0, 0.5, 0.25], ["Pd", "2a", 0, 0, 0], ["I", "4e", 0, 0, 0.3391], ["Cl", "8h", 0.2026, 0.2026, 0]], "relaxed_in": "r²SCAN+rVV10", "starting_structure": "a measured one from the Crystallography Open Database"}, "ground_state": {"method": "r²SCAN+rVV10", "program": "dft", "energy_above_hull_meV_per_atom": 0, "magnetic_order": "none"}, "notes_on_the_results": {"notes": ["The conductivity isn't settled, since the fitted force constants give imaginary phonons, among them one of 16i cm⁻¹ at q = (5/7, 0, 0) (in the Brillouin zone of I4/mmm), moving the atoms mostly along c, with 73% of its kinetic energy on I and 21% on Pd, so the crystal may be unstable at 0 K in this method, though the error from the fit or the k-points can be as large in a soft mode.", "With the imaginary modes simply left out, phono3py gives 0.34 W/(m K) at 600 K, as a mean over directions, with principal values from 0.31 to 0.41. That is by relaxation times and tunnelling, and without four-phonon scattering. It may be far off, and counts as no value. In our test in DFT, five real crystals with modes of up to 110i cm⁻¹ came out at 0.3 to 1.9 times their measured conductivities.", "A separate calculation of its harmonic spectrum, by frozen waves, found no imaginary mode at its own wavevectors.", "The remaining notes are on the crystal's structure and ground state.", "In our tests on compounds of Rh, Ir, Pd, Pt or Au with oxygen or a halogen, so narrow a gap in r²SCAN+rVV10 was typically 45 to 65% narrower than HSE06's, which may itself be too wide."]}, "run_times": {"this_property": ["Drawing of randomly displaced supercells: 1 s on 4 vCPUs (Intel Xeon).", "r²SCAN+rVV10 single point, 2 runs (45 atoms): 3 s (6 k-points) and 3 s (9 k-points) on one H100 GPU.", "r²SCAN+rVV10 single point, 41 runs: from 11 s (36 atoms, 4 k-points) to 2.1 min (45 atoms, 6 k-points) on 4 vCPUs, summing to 21 min.", "r²SCAN+rVV10 single point, 47 runs: from 6 s (27 atoms, 9 k-points) to 48 s (45 atoms, 2×2×2 k-mesh) on 16 vCPUs, summing to 12 min.", "r²SCAN DFPT permittivity and Born charges with their ground state (9 atoms, 5×5×5 k-mesh, 11×11×11 k-mesh for the density and further k-points of its own for the field's response): 5.2 min on 16 vCPUs (Intel Xeon).", "phono3py, harmonic phonons, after a fit of force constants to given forces (9 atoms, 1,134 q-points): 17 s on 16 vCPUs (Intel Xeon).", "phono3py, phonon Boltzmann transport by relaxation times with three-phonon scattering, after a fit of force constants to given forces (9 atoms, 1,134 q-points): 1.9 min on 16 vCPUs (AMD EPYC).", "Together these used 6.6 vCPU-hours and 6 s of an H100."]}}